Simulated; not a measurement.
{"formula": "CuAl3P2Se2", "space_group": "P-4m2", "property": "point defect", "of": {"defect": "O on P's site"}, "method": {"name": "r²SCAN supercell at one k-point, searched from several starting structures in PBEsol, corrected for its size, and set against HSE06's band edges", "program": "VASP 6.6.1, with our DFT code for the band edges and the permittivity, and pydefect 0.10.1 for the correction"}, "notes": ["Charges from +1 to −1 were calculated, in a supercell of 64 atoms whose images lie 11.0 Å apart. There, at one mean-value k-point, away from Γ, VASP relaxed twelve defect structures with PBEsol, and then, with r²SCAN, the best at each charge that the defect held. A relaxation stops, often at its first step in the second functional, once it is predicted to gain under 4 meV more in the first or 8 meV in the second, and that gain is counted. One that runs out of steps may have up to 50 meV left. The size correction (after Kumagai and Oba) uses a static permittivity of 9.1 to 9.2 by axis.", "O₂ is taken as no richer than at 1000 K and 1 bar, and all else is at 0 K.", "Only the nearest neighbours are listed, so longer bonds may be left out.", "The remaining notes are on the crystal's structure and ground state.", "r²SCAN puts Cu's and Ag's filled d levels too high, so such a compound's gap is typically 0.6 to 1.1 eV too narrow, and can close."], "structure": {"cell": {"a": 3.891, "c": 11.126}, "sites": [["Cu", "1a", 0, 0, 0], ["Al", "1d", 0, 0, 0.5], ["Al", "2f", 0.5, 0.5, 0.2558], ["P", "2g", 0, 0.5, 0.3773], ["Se", "2g", 0, 0.5, 0.8731]], "relaxed_in": "r²SCAN", "starting_structure": "a calculated one, made by putting other elements into a structure from the Materials Project or the Crystallography Open Database and relaxing it with the learned potential PET-OMat"}, "values": {"host_band_gap_eV": 1.91, "stable_charges": [1, -1], "further_charges_may_be_stable": true, "transition_levels": [{"charges": "+1/-1", "above_valence_band_eV": 1.23, "below_conduction_band_eV": 0.67}], "formation_energy_with_fermi_level_at_valence_band_top_eV": {"+1": 1.8, "0": 3.06, "-1": 4.27}, "formation_energy_with_fermi_level_in_mid_gap_eV": 2.76, "growth_for_these_energies": {"favours_the_defect": "most", "chemical_potentials_from_elements_at_0_K_eV": {"O": -4.83, "P": -0.46}, "in_equilibrium_with": ["the phases into which the crystal would decompose, in its place", "elemental Cu", "solid AlP from the Materials Project", "solid CuAlSe₂ from the Materials Project", "solid Al₂O₃ from the Materials Project", "solid CuAl₅Se₈ (structure by analogy)"]}}, "ground_state": {"method": "r²SCAN", "program": "our DFT code", "energy_above_hull_meV_per_atom": 6, "magnetic_order": "none"}, "notes_on_the_results": {"notes": ["Aligned by the mean electrostatic potential, HSE06's valence-band top lies 0.67 eV below r²SCAN's, and its conduction-band bottom 0.03 eV above r²SCAN's, whose gap is 1.20 eV with the supercell's settings. Unless it is said below, a deep level stays put while those edges move, so its depth changes by that edge's shift.", "The level (+1/−1) takes more than one electron at once, but there the charge 0 lies 0.02 eV higher, so near that a negative U isn't shown.", "At a charge of +1, it has 3 Al at 1.91 Å, where P had 4 Al at 2.37 Å (of which 1 Al is now 4.22 Å away), and lies 0.6 Å off the site, and one Al atom has moved 1.3 Å away from the defect's site. At a charge of −1, it has 3 Al at 1.83 to 1.98 Å, where P had 4 Al at 2.37 Å (of which 1 Al is now 3.09 Å away), and lies 0.8 Å off the site, and one Al atom has moved 0.9 Å towards the defect's site.", "These energies put the crystal 6 meV per atom above its competing phases of other formulas, which is within the functional's error, so it is taken as level with them, which narrows the chemical potentials' range or fixes them.", "At a charge of −1 the defect can capture a hole from the valence-band top, which frees 1.21 eV. Its luminescence isn't settled, since with the atoms held the charge of 0 didn't stay on the defect, so these numbers are only for information. The atoms then move, by 6.1 amu^½ Å in mass-weighted distance, and give 0.49 eV to phonons, so the emission peaks at 0.72 eV. Of that relaxation, 0.03 eV is the correction for the cell's size, mostly for the ions' polarisation beyond it. The motion and its forces are only those within the cell. By the forces that set off that motion, the phonons' mean energy is 8 meV, and so the Huang–Rhys factor is 59. That makes the band 0.15 eV wide at half its height in the cold, and 0.38 eV at 300 K. The two states' parabolas cross 0.26 eV up, which is the classical barrier to capture without light. Any error in HSE06's gap passes into these energies. This capture is at the level (0/−1), 1.21 eV above the valence-band top and 0.69 eV below the conduction-band bottom. That isn't among the levels above, since the state at a charge of 0 misses being stable by 0.02 eV where it comes nearest. In that state, with one unpaired electron and 39% of the atoms' spin on one Al, it has 3 Al at 1.90 Å, where P had 4 Al at 2.37 Å (of which 1 Al is now 3.18 Å away), and lies 0.7 Å off the site."], "on_the_method": {"known_error": "Twenty donors' levels were 0.15 eV from measured ones on average, but the seven deeper than 0.1 eV were 0.4 off and the worst 1.4; formation energies were 0.5 eV off for Schottky and Frenkel pairs, nearly all in halides, and a like calculation of neutral oxygen vacancies was 0.8 eV off."}}, "run_times": {"this_property": ["Our DFT code, r²SCAN single point (8 atoms, 50 k-points): 7 s on 4 vCPUs (AMD EPYC).", "Our DFT code, HSE06 single point with band energies (8 atoms, 147 k-points, bands at 3 k-points): 71 s on 16 vCPUs (AMD EPYC).", "Our DFT code, r²SCAN single point with band energies (8 atoms, 128 k-points, bands at 4 k-points): 8 s on 4 vCPUs (AMD EPYC).", "Our DFT code, r²SCAN DFPT Γ-point phonons, permittivity and Born charges with their ground state (8 atoms, 128 k-points, further k-points of its own for the field's response): 35 s on 16 vCPUs (AMD EPYC).", "pydefect, finite-size charge corrections, 11 runs: 2 to 3 s each on 4 vCPUs, summing to 25 s.", "Its runs, timed or not, include those on the perfect crystal, and any on an element, but not those behind its hull of competing phases."]}}